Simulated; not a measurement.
{"formula": "ZrNbGe", "space_group": "Pnma", "property": "electric field gradients and quadrupole couplings", "method": {"name": "r²SCAN", "program": "dft", "known_error": "In our tests on 74 crystals, 83 quadrupole couplings of various elements lay typically 10% from the measured ones, and within 25% four times in five, though small ones can be far off."}, "notes": ["The gradients are for atoms at rest. Vzz is the tensor's principal value of largest size. A coupling is the size of eQVzz/h, for the isotope's tabulated quadrupole moment Q (Stone, IAEA, INDC(NDS)-0833, 2021)."], "caution": "Some of these results are doubtful; see the notes after them.", "structure": {"cell": {"a": 7.061, "b": 3.669, "c": 8.615}, "sites": [["Zr", "4c", 0.05, 0.25, 0.1652], ["Nb", "4c", 0.1287, 0.25, 0.5575], ["Ge", "4c", 0.248, 0.25, 0.8585]], "relaxed_in": "r²SCAN", "starting_structure": "a calculated one, made by putting other elements into a structure from the Materials Project or the Crystallography Open Database and relaxing it with the learned potential PET-OMat"}, "values": {"sites": {"Zr": {"Vzz_1e21_V_per_m2": 1.65, "asymmetry": 0.22, "isotope": "91Zr", "quadrupole_coupling_size_MHz": 7.01, "highest_NQR_line_MHz": 2.08}, "Nb": {"Vzz_1e21_V_per_m2": -2.08, "asymmetry": 0.12, "Vzz_axis": "at 76° to its shortest bond (to Ge)", "isotope": "93Nb", "quadrupole_coupling_size_MHz": 16.1, "highest_NQR_line_MHz": 2.68}, "Ge": {"Vzz_1e21_V_per_m2": -3.59, "asymmetry": 0.32, "isotope": "73Ge", "quadrupole_coupling_size_MHz": 17.0, "highest_NQR_line_MHz": 2.82}}}, "ground_state": {"method": "r²SCAN", "program": "dft", "energy_above_hull_meV_per_atom": 14, "magnetic_order": "none"}, "notes_on_the_results": {"notes": ["Among the atoms of Nb, Vzz lies along 2 different directions.", "By Löwdin's projections, Nb's d orbitals hold 4.37 electrons, and dxy + dx²−y² − (dxz + dyz)/2 − dz² is −0.10, with z along the axis of Vzz. These counts move charge from anions to cations, so they compare only between sites with like neighbours, and to about 0.03 electron. A positive imbalance makes Vzz more positive, but uneven p orbitals, which aren't counted, often outweigh it.", "At Zr and Ge, a coarser mesh of k-points may change the gradient by up to a quarter, or by 0.04 × 10²¹ V/m² where it is small.", "The remaining notes are on the crystal's structure and ground state.", "The crystal lies 14 meV per atom above another structure of this formula, one built by analogy with a form of ZrVGe, in space group I4/mmm."]}, "run_times": {"this_property": ["r²SCAN single point with electric field gradients, 2 runs (12 atoms): 9 s (400 k-points) and 15 s (840 k-points) on 16 vCPUs (AMD EPYC).", "r²SCAN single point (12 atoms, 400 k-points): 14 s on 16 vCPUs (AMD EPYC).", "Together these used 10 vCPU-minutes."]}}